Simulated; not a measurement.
{"step": "Si(CH3)2(OH)* → Si(CH3)2* + OH*", "face": "Mo(110)", "about": "Part of a network of reactions for the thermal atomic layer deposition of Mo on itself. The slab was cut from the crystal at rev-vdW-DF2's lattice (a = 3.149 Å), and is 6.7 Å thick, with its lowest 50% of atoms held. In rev-vdW-DF2's tests of this slab with Cl, CO and an adatom, a finer k-mesh than the energies' moved an energy of adsorption by up to 0.03 eV (1.5%), a wider cell (where the site was the same) by 0.02 eV (0.8%), and more held layers by 0.02 eV (0.9%), where the percentages are of those energies' mean size. ", "method": "Plane-wave PAW DFT in our DFT code. rev-vdW-DF2 made the structures and vibrations, from starts that learned potentials proposed, and r²SCAN+rVV10, optB88-vdW and RPBE are single points on those structures. optB88-vdW is close kin to rev-vdW-DF2, so their agreement shows little, and RPBE has no dispersion, so it binds large fragments too weakly. A star marks what is adsorbed. Each fragment is alone in its cell on a clean face, where a film that grows is crowded and rough. Energies are electronic, with no zero-point energy unless they say so. The slab is Mo64, with its lowest 32 atoms held, in a cell of 1.12 nm² by 25 Å, with a dipole correction. Its k-mesh is 2×2 shifted for structures and 3×3 for energies, which are extrapolated from a Gaussian smearing of 0.2 eV. Each energy had a search for lower electronic states. rev-vdW-DF2's also tested for a magnet, and the other methods have spin only where it found one. Wavenumbers are with the slab held still, so by the reduced mass the stretch of a bond to one of its atoms is too low, by up to about half where that atom is much the lighter. Reactants and products are each at their lowest found, and apart, from runs that aren't among those timed here. Atoms count as bonded within 1.22 times the sum of their covalent radii plus 0.1 Å, and hollows of different stacking aren't told apart.", "search": "The learned potential PET-MAD began 18 scans and 40 guesses with the bonds half made, and refined the lowest, which it also tried at 24 other places. Another learned potential climbed from 32 copies of the lowest tops. DFT tried 3 of the lowest paths, and a lower one may exist. Moves between sites and conformers are taken to be faster than the step. One calculator jumped between all these structures, which is the likely cause of any warning on its trajectory's energy.", "known_errors": ["Against 15 barriers of small molecules on Ru, Rh, Ir and NiAl, derived from measurements (three are those of functionals that match molecular beams, one of them RPBE), the mean absolute error was 0.41 eV (46% of the mean size) in rev-vdW-DF2, 0.50 (55%) in r²SCAN+rVV10, 0.35 (39%) in optB88-vdW and 0.16 (18%) in RPBE. On average rev-vdW-DF2 put the 7 from the gas 0.56 eV (77%) too low, the 5 splittings on the surface 0.29 eV (31%) too low and the 3 recombinations 0.28 eV (22%) too high. In rev-vdW-DF2, 29 differences between them of over 0.2 eV (0.87 on average) were 58% off, and 86% had the right sign. So rev-vdW-DF2 missed our pass mark (0.2 eV and 25%, with differences under 50% off and 85% right in sign). RPBE met it. Trends between faces are barely tested. No measured case had a halogen, a precursor or a large ligand, or was on Mo or a silicide.", "A random 162 steps were searched again on PET-MAD alone, about three times as hard and from another seed. In rev-vdW-DF2 its top was over 0.1 eV lower (about 14% of a typical barrier) in 24, and that much higher in 11. Only 10 of the lower ones were converged saddles that lead to the products, and those were at most 0.5 eV lower.", "As a test of the program alone, VASP made r²SCAN+rVV10 single points on the same structures for 1099 steps of smaller fragments without spin. Its barriers differed from our DFT code's by a mean 0.004 eV (0.6% of their mean size), and by at most 0.03."], "outcome": "The top is a saddle that was converged on DFT's forces, with a negative curvature along its mode. DFT relaxations from its two sides gave the structures before and after it. Those could stop at 0.05 eV/Å, so either may be a shelf and no true minimum.", "top_above_the_reactants_eV": {"rev-vdW-DF2": 0.49, "r²SCAN+rVV10": 0.53, "optB88-vdW": 0.5, "RPBE": 0.58, "range": "0.09 eV, 17% of their mean size (0.04 eV without RPBE)"}, "reaction_energy_eV": {"rev-vdW-DF2": -0.18, "r²SCAN+rVV10": -0.22, "optB88-vdW": -0.15, "RPBE": -0.09, "range": "0.13 eV, 81% of their mean size (0.07 eV without RPBE)", "signs": "agree"}, "rates": {"about": "By transition-state theory, at kT/h over the highest in free energy of the top and the two sides, with no tunnelling, diffusion or count of equivalent paths. Where two fragments meet, a constant is per site, and is to be multiplied by both coverages. The adsorbate's atoms vibrate harmonically on a rigid slab, with imaginary modes and those under 50 cm⁻¹ raised to that, which understates the entropy of what is loosely bound.", "°C": [200, 300, 400], "forward": {"rev-vdW-DF2_zero_point_change_to_the_top_eV": -0.06, "rev-vdW-DF2_prefactor_over_the_top_at_300_°C_per_s": "1.8e+13", "log10_rate_constant_per_s": {"rev-vdW-DF2": [8.6, 9.5, 10.1], "r²SCAN+rVV10": [8.2, 9.1, 9.8], "optB88-vdW": [8.6, 9.5, 10.1], "RPBE": [7.7, 8.7, 9.4], "range": [0.9, 0.8, 0.7], "range_without_RPBE": [0.4, 0.4, 0.3]}}, "backward": {"rev-vdW-DF2_zero_point_change_to_the_top_eV": -0.03, "rev-vdW-DF2_prefactor_over_the_top_at_300_°C_per_s": "8.0e+12", "log10_rate_constant_per_s": {"rev-vdW-DF2": [6.0, 7.3, 8.1], "r²SCAN+rVV10": [5.2, 6.6, 7.5], "optB88-vdW": [6.3, 7.5, 8.3], "RPBE": [6.0, 7.3, 8.1], "range": [1.1, 0.9, 0.8], "range_without_RPBE": [1.1, 0.9, 0.8]}}}, "in_rev-vdW-DF2": {"apart": {"Si(CH3)2(OH)*": "Si to 3 Mo; C to 1 Mo; O to 1 Mo", "Si(CH3)2*": "Si to 4 Mo; C to 1 Mo", "OH*": "O to 3 Mo"}, "along_the_path": {"before": {"eV_against_the_top_on_the_structures_mesh": -0.36, "parting_Si5–O10_Å": 1.84, "bonded": "Si to 3 Mo; O to 2 Mo"}, "top": {"eV_against_the_top_on_the_structures_mesh": 0.0, "parting_Si5–O10_Å": 2.96, "bonded": "Si to 3 Mo; C to 1 Mo; O to 2 Mo"}, "after": {"eV_against_the_top_on_the_structures_mesh": -0.25, "parting_Si5–O10_Å": 3.15, "bonded": "Si to 3 Mo; C to 1 Mo; H to 1 Mo; O to 3 Mo"}}, "at_the_top": {"bonds_to_the_slab_Å": {"Si5–Mo(s)": [2.42, 2.8, 2.98], "C6–Mo(s)": [2.7], "O10–Mo(s)": [2.14, 2.17]}, "own_bonds_Å": {"C1–Si5": 1.89, "Si5–C6": 1.92}, "bader_charge_e": -0.76, "bader_charges_e": {"C1": -0.7, "Si5": 1.24, "C6": -0.75, "O10": -1.19}, "work_function_eV": {"clean": 4.84, "with_it": 4.11}, "d_band_centre_of_the_bonded_atoms_when_clean_eV": -0.21, "largest_move_of_a_slab_atom_Å": 0.11, "wavenumbers_cm-1": "88i 38 76 95 113 154 177 220 262 266 307 375 435 610 617 655 671 703 722 832 1210 1270 1295 1386 1400 1404 2606 2928 2938 2998 3007 3040 3515", "structure_Å": "C1 0.00 0.00 3.77; H2 -1.05 -0.28 3.59; H3 0.03 0.83 4.50; H4 0.53 -0.86 4.21; Si5 0.84 0.53 2.16; C6 2.64 0.84 2.75; H7 2.59 1.69 3.45; H8 3.48 1.12 2.05; H9 2.99 -0.06 3.28; O10 2.08 -2.10 1.61; H11 2.11 -2.86 2.22; Mo(s) 0.70 -1.57 0.06; Mo(s) -0.19 0.99 0.02; Mo(s) 2.62 1.01 0.06; Mo(s) 3.54 -1.68 0.06"}}, "run_times": ["a search for a fragment's poses with the learned potential PET-MAD (75 atoms): 289 s on 16 vCPUs (AMD EPYC).", "a search for a step's saddles with the learned potential PET-MAD (75 atoms): 692 s on 16 vCPUs (Intel Xeon).", "rev-vdW-DF2 search for a saddle and its ends in our DFT code, with the learned potential PET-MAD choosing the steps, 2 runs (75 atoms): 431 to 6,654 s each on 16 vCPUs (Intel Xeon).", "rev-vdW-DF2 relaxation of a slab in our DFT code (64 atoms): 29 s on 16 vCPUs (AMD EPYC).", "rev-vdW-DF2 single point on a slab in our DFT code, with a search for lower electronic states, 3 runs (64 to 75 atoms): 20 to 298 s each on 16 vCPUs (AMD EPYC).", "r²SCAN+rVV10 single point on a slab in our DFT code, with a search for lower electronic states, 2 runs (64 to 75 atoms): 166 to 788 s each on 16 vCPUs (AMD EPYC, Intel Xeon).", "optB88-vdW single point on a slab in our DFT code, with a search for lower electronic states, 2 runs (64 to 75 atoms): 41 to 99 s each on 16 vCPUs (AMD EPYC, Intel Xeon).", "RPBE single point on a slab in our DFT code, with a search for lower electronic states, 2 runs (64 to 75 atoms): 45 to 131 s each on 16 vCPUs (AMD EPYC, Intel Xeon).", "searches for saddles and their ends with a learned potential, and not DFT (75 atoms): 22 s on one shared H100.", "rev-vdW-DF2 force constants of an adsorbate by finite differences in our DFT code, 2 runs (75 atoms): 441 to 725 s each on 16 vCPUs (AMD EPYC)."]}